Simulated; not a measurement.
{"formula": "EuF3", "space_group": "Pnma", "property": "relaxed structure and ground state", "method": {"name": "revPBE", "program": "dft", "in_general": "The crystal is relaxed with density functional theory in a plane-wave PAW code, using revPBE, a GGA functional, with spin. DFT starts from a learned potential's guess (PET-MAD or PET-OMat) where that lies near the starting structure, and from the starting structure too where the guess goes far. A few collinear magnetic orders are tried wherever a moment survives, and the relaxation keeps the starting symmetry unless such an order lowers it. All this is at 0 K, for perfectly ordered crystals, without zero-point energy, spin–orbit coupling, a Hubbard U or long-range dispersion forces.", "caveats": ["The ground state's runs didn't search the filling of the open d or f shell, so a state of lower energy, perhaps with a gap, may have been missed."]}, "notes": ["Eu's 4f electrons are in the valence. Functionals often place such levels poorly, and we haven't tested revPBE on them."], "caution": "Some of these results are doubtful; see the notes after them.", "structure": {"cell": {"a": 6.401, "b": 7.149, "c": 5.134}, "sites": [["Eu", "4c", 0.1379, 0.25, 0.0315], ["F", "4c", 0.4553, 0.25, 0.849], ["F", "8d", 0.1547, 0.5656, 0.8376]], "relaxed_in": "revPBE", "starting_structure": "a measured one from the Crystallography Open Database", "before_relaxation": {"space_group": "Pnma", "cell": {"a": 6.616, "b": 7.013, "c": 4.392}, "sites": [["Eu", "4c", 0.135, 0.25, 0.063], ["F", "4c", 0.478, 0.25, 0.924], ["F", "8d", 0.171, 0.565, 0.893]]}}, "values": {"volume_Å3_per_atom": 14.68, "density_g_per_cm3": 5.91, "formation_energy_eV_per_atom": -3.454, "band_gap_eV": 0.0, "magnetic_order": "ferromagnetic", "net_spin_moment_μB_per_formula_unit": 6.0, "largest_atomic_spin_moment_μB": 5.89}, "measured": ["Measured at an unlisted temperature: a = 6.616 Å, b = 7.013 Å and c = 4.392 Å (Journal of Alloys and Compounds 347, 1, 2002; COD 1532444). The relaxed volume is 15.3% larger. In the measured cell, the relaxed fractional coordinates put the farthest atom 0.36 Å from its measured place."], "notes_on_the_results": {"notes": ["Relaxed EuF₃: space group Pnma, 16 atoms in the primitive cell, 14.68 Å³ per atom, 5.91 g/cm³", "Neighbours: Eu has 8 F at 2.24 to 2.47 Å. F1 has 2 Eu at 2.24 and 2.28 Å (146° apart). F2 has 3 Eu (1 at 2.39, 1 at 2.44 and 1 at 2.47 Å). The shortest Eu–Eu distance is 3.91 Å.", "Formation energy: −3.454 eV per atom, from bcc Eu (space group Im-3m, antiferromagnetic in revPBE) and F₂ molecules.", "A moment of about 6 μB marks Eu as trivalent, or nearly so. The real trivalent ion has no moment in its ground state, since its orbital moment, which is left out here, cancels its spin. Functionals also tend to put its one empty majority-spin 4f level too low, which can make a gap far too narrow.", "Magnetism: undecided, since an order that lay near or below parallel spins in rougher runs has no final run on this structure. The results here are for the lowest that has one, which is ferromagnetic, with a net moment of 6.00 μB per formula unit (μ₀M = 1.191 T). The pairs that F bridges at over 140° are Eu–F–Eu at 4.31 Å (146°) and 4.63 Å (141°). The moments within atomic spheres, whose radii are about 0.4 of each atom's shortest bond and so grow with it, are Eu 5.89, F1 −0.04 μB.", "This is the lowest state found from 19 collinear starts. On the structure to which parallel spins first relaxed, rougher runs with fewer k-points give the states these energies in meV per Eu, by the share of Eu–Eu pairs that are opposed: none at 3.91 Å, half at 4.00 Å, none at 4.31 Å, half at 4.62 Å and none at 5.11 Å, −2.0; parallel, 0; all at 3.91 Å, half at 4.00 Å, none at 4.31 Å, half at 4.62 Å and all at 5.11 Å, +0.4; half at 3.91 Å, half at 4.00 Å, half at 4.31 Å, half at 4.62 Å and all at 5.11 Å, +5.4; all at 3.91 Å, none at 4.00 Å, all at 4.31 Å, all at 4.62 Å and none at 5.11 Å, +18.6. With each relaxed and with the full k-points, the best other state (none at 3.91 Å, all at 4.00 Å, none at 4.31 Å, all at 4.62 Å and none at 5.11 Å) lies 8.7 meV per Eu higher. The list leaves out further states, from +6.7 up.", "Parallel spins gain 13.5 meV per Eu by a distortion that changes the crystal's symmetry, to which an opposed order led. Much of that gain may come from another filling of the f orbitals, and not from the atoms' moves.", "That distortion shifts atoms by up to 0.07 Å, which is averaged out in the structure above. Before that averaging, Eu has 8 F at 2.24 to 2.49 Å.", "Another order, which lay 2.0 meV per Eu below parallel spins in the rougher runs, has no final run on this state's structure. So their lead may be smaller, and none is counted.", "Band gap (revPBE): none, or under 0.05 eV, as the valence and conduction bands touch or nearly do. They are at most 0.03 eV apart, and the search goes no further. The density of states at the Fermi level, averaged over about 0.1 eV, is 1.62 per eV per atom. Its spin polarisation is 100%, in favour of the majority spin. It is a half-metal: the minority spin has a gap of 4.57 eV, with the Fermi level 1.06 eV above the gap's lower edge."], "on_the_method": {"caveats": ["A moment of about 6 μB marks Eu as trivalent, or nearly so. The real trivalent ion has no moment in its ground state, since its orbital moment, which is left out here, cancels its spin. Functionals also tend to put its one empty majority-spin 4f level too low, which can make a gap far too narrow.", "Another order, which lay 2.0 meV per Eu below parallel spins in the rougher runs, has no final run on this state's structure. So their lead may be smaller, and none is counted."]}}, "run_times": {"this_calculation": ["revPBE single point, 12 runs (16 atoms, spin-polarised): from 9 s (90 k-points, light settings) to 19 s (72 k-points, light settings) on 4 vCPUs (AMD EPYC), summing to 2.8 min.", "revPBE single point, 18 runs (spin-polarised): from 6 s (32 atoms, 36 k-points, light settings) to 74 s (32 atoms, 192 k-points) on 16 vCPUs, summing to 4.7 min.", "revPBE relaxation, 6 runs (spin-polarised): from 6 s (16 atoms, 160 k-points, 2 steps) to 2.0 min (32 atoms, 192 k-points, 5 steps) on 16 vCPUs, summing to 5.5 min.", "revPBE single point, 3 runs (spin-polarised, light settings): from 70 s to 2.1 min (both of those: 16 atoms, 72 k-points) on 4 vCPUs (AMD EPYC), summing to 5.2 min.", "revPBE single point with band energies, 2 runs (16 atoms, 420 k-points, spin-polarised): 46 s (bands at 25 k-points) and 76 s (bands at 294 k-points) on 16 vCPUs.", "Together these used 3.8 vCPU-hours."]}}